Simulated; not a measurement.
{"formula": "Sr3Al2P4", "space_group": "C2/c", "property": "point defect", "of": {"defect": "Mg on Al's site"}, "method": {"name": "HSE06 supercell at one k-point, with the atoms held where r²SCAN left them after a search in PBEsol, and corrected for its size", "program": "VASP 6.6.1, with our DFT code for the band gap and the permittivities, and pydefect 0.10.1 for the correction", "known_error": "Only two deep acceptors' levels were checked, which were 0.06 and 0.13 eV deeper than measured; it binds localised holes less deeply than our study in r²SCAN, by up to 2 eV in the widest gaps."}, "notes": ["Charges from +1 to −1 were calculated, in a supercell of 54 atoms whose images lie 10.2 Å apart. There, at one mean-value k-point, away from Γ, VASP relaxed nine defect structures with PBEsol, and then, with r²SCAN, the best at each charge that the defect held. A relaxation stops, often at its first step in the second functional, once it is predicted to gain under 4 meV more in the first or 8 meV in the second, and that gain is counted. One that runs out of steps may have up to 50 meV left. The size correction (after Kumagai and Oba) uses a static permittivity of 13.3 to 17.2 by axis.", "This Mg has no valence electron left to give once the defect's charge is −1, so at +1 the further holes are on the host's atoms. Only the nearest neighbours are listed, so longer bonds may be left out.", "The remaining notes are on the crystal's structure and ground state.", "The gap in r²SCAN is typically 20 to 30% too narrow, by our tests."], "caution": "Some of these results are doubtful; see the notes after them.", "structure": {"cell": {"a": 13.199, "b": 10.184, "c": 6.682, "beta": 91.21}, "sites": [["Sr", "4e", 0, 0.0983, 0.25], ["Sr", "8f", 0.1226, 0.3692, 0.5427], ["Al", "8f", 0.2051, 0.1231, 0.9197], ["P", "8f", 0.1186, 0.3225, 0.0237], ["P", "8f", 0.1608, 0.0789, 0.5789]], "relaxed_in": "r²SCAN", "starting_structure": "a calculated one from the Materials Project"}, "values": {"host_band_gap_eV": 1.98, "stable_charges": [1, -1], "further_charges_may_be_stable": true, "transition_levels": [{"charges": "+1/-1", "above_valence_band_eV": 0.1, "below_conduction_band_eV": 1.88}]}, "ground_state": {"method": "r²SCAN", "program": "our DFT code", "energy_above_hull_meV_per_atom": 0, "magnetic_order": "none"}, "notes_on_the_results": {"notes": ["VASP then ran HSE06 on three of the defect's structures and on the perfect cell, with the atoms held. Those are the states that were stable in r²SCAN or might become so, and the hybrid hasn't tested any other charge. The valence-band top is the perfect cell's highest level, moved by r²SCAN's step from its k-point to the true top, and the gap of 2.0 eV is HSE06's by our DFT code.", "As the Fermi level rises through the gap, the defect's charge goes from +1 to −1. (+1/−1) lies 0.10 eV above the valence-band top and 1.88 eV below the conduction-band bottom. It takes more than one electron at once, but there the charge 0 lies 0.07 eV higher by a hydrogen-like estimate, so near that a negative U isn't shown.", "Counting from the valence-band top, the study from r²SCAN's energies, in the same gap, has (0/−1) at 0.14 eV. That study's energy at a charge of 0 isn't plain r²SCAN's, whose self-interaction tends to spread a carrier. The trapped hole's energy is taken from its orbital, as calculated in the same structure without that carrier.", "At a charge of −1, it has 4 P at 2.51 to 2.56 Å and 1 Al at 2.98 Å, where Al had 4 P at 2.38 to 2.44 Å and 1 Al at 3.03 Å. At a charge of +1, it has 4 P at 2.40 to 2.55 Å and 1 Al at 2.78 Å, where Al had 4 P at 2.38 to 2.44 Å, and lies 0.4 Å off the site, and one P atom has moved 0.9 Å off its site, and two P have formed a bond of 2.32 Å.", "No starting structure put a second hole into the first one's distortion, so a state with two may lie lower than any here, which would deepen its level or add one.", "A charge of 0 came out stable in r²SCAN, and here its energy is only an estimate, so the level that skips it may be false.", "The level (+1/−1) lies so near the valence-band top that the charge +1 may not be stable.", "The remaining notes are on the crystal's structure and ground state.", "Learned potentials relaxed some other structures of this formula and put them higher, and DFT didn't calculate them, so one may still be lower."]}, "run_times": {"this_property": ["Our DFT code, r²SCAN single point (18 atoms, 24 k-points): 9 s on 4 vCPUs (AMD EPYC).", "Our DFT code, HSE06 single point (18 atoms, 36 k-points): 84 s on 32 vCPUs (AMD EPYC).", "Our DFT code, r²SCAN single point with band energies (18 atoms, 50 k-points, bands at 4 k-points): 13 s on 4 vCPUs (AMD EPYC).", "Our DFT code, r²SCAN DFPT Γ-point phonons, permittivity and Born charges with their ground state (18 atoms, 32 k-points, further k-points of its own for the field's response): 81 s on 16 vCPUs (AMD EPYC).", "pydefect, finite-size charge corrections, 15 runs: 2 to 4 s each on 4 vCPUs (AMD EPYC), summing to 46 s.", "Its runs, timed or not, include those on the perfect crystal, and the semilocal search for the defect's structures."]}}